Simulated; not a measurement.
{"step": "CH3NH2* → CH2NH2* + H*", "face": "Mo(111)", "about": "Part of a network of reactions for the thermal atomic layer deposition of Mo on itself. The slab was cut from the crystal at rev-vdW-DF2's lattice (a = 3.149 Å), and is 9.7 Å thick, with its lowest 50% of atoms held. In rev-vdW-DF2 its surface energy is 8% above that of the lowest face that was tried, (110). In rev-vdW-DF2's tests of this slab with Cl, CO and an adatom, a finer k-mesh than the energies' moved an energy of adsorption by up to 0.03 eV (1.5%), a wider cell (where the site was the same) by 0.010 eV (0.6%), and more held layers by 0.06 eV (3.7%), where the percentages are of those energies' mean size.", "method": "Plane-wave PAW DFT in our DFT code. rev-vdW-DF2 made the structures and vibrations, from starts that learned potentials proposed, and r²SCAN+rVV10, optB88-vdW and RPBE are single points on those structures. optB88-vdW is close kin to rev-vdW-DF2, so their agreement shows little, and RPBE has no dispersion, so it binds large fragments too weakly. A star marks what is adsorbed. Each fragment is alone in its cell on a clean face, where a film that grows is crowded and rough. Energies are electronic, with no zero-point energy unless they say so. The slab is Mo84, with its lowest 42 atoms held, in a cell of 1.20 nm² by 27.5 Å, with a dipole correction. Its k-mesh is 2×2 shifted for structures and 3×3 shifted for energies, which are extrapolated from a Gaussian smearing of 0.2 eV. Each energy had a search for lower electronic states. rev-vdW-DF2's also tested for a magnet, and the other methods have spin only where it found one. Wavenumbers are with the slab held still, so by the reduced mass the stretch of a bond to one of its atoms is too low, by up to about half where that atom is much the lighter. Reactants and products are each at their lowest found, and apart, from runs that aren't among those timed here. Free molecules and solids were relaxed in rev-vdW-DF2 too, in cells and meshes of their own, and each method has one cutoff for them and the slab. Atoms count as bonded within 1.22 times the sum of their covalent radii plus 0.1 Å, and hollows of different stacking aren't told apart.", "search": "The learned potential PET-MAD began 18 scans and 40 guesses with the bonds half made, and refined the lowest, which it also tried at 24 other places. Another learned potential climbed from 32 copies of the lowest tops. DFT tried 2 of the lowest paths, and a lower one may exist. Moves between sites and conformers are taken to be faster than the step. One calculator jumped between all these structures, which is the likely cause of any warning on its trajectory's energy.", "known_errors": ["Against 15 barriers of small molecules on Ru, Rh, Ir and NiAl, derived from measurements (three are those of functionals that match molecular beams, one of them RPBE), the mean absolute error was 0.41 eV (46% of the mean size) in rev-vdW-DF2, 0.50 (55%) in r²SCAN+rVV10, 0.35 (39%) in optB88-vdW and 0.16 (18%) in RPBE. On average rev-vdW-DF2 put the 7 from the gas 0.56 eV (77%) too low, the 5 splittings on the surface 0.29 eV (31%) too low and the 3 recombinations 0.28 eV (22%) too high. In rev-vdW-DF2, 29 differences between them of over 0.2 eV (0.87 on average) were 58% off, and 86% had the right sign. So rev-vdW-DF2 missed our pass mark (0.2 eV and 25%, with differences under 50% off and 85% right in sign). RPBE met it. Trends between faces are barely tested. No measured case had a halogen, a precursor or a large ligand, or was on Mo or a silicide.", "A random 162 steps were searched again on PET-MAD alone, about three times as hard and from another seed. In rev-vdW-DF2 its top was over 0.1 eV lower (about 14% of a typical barrier) in 24, and that much higher in 11. Only 10 of the lower ones were converged saddles that lead to the products, and those were at most 0.5 eV lower.", "As a test of the program alone, VASP made r²SCAN+rVV10 single points on the same structures for 1099 steps of smaller fragments without spin. Its barriers differed from our DFT code's by a mean 0.004 eV (0.6% of their mean size), and by at most 0.03."], "outcome": "The top is a saddle that was converged on DFT's forces, with a negative curvature along its mode. DFT relaxations from its two sides gave the structures before and after it. Those could stop at 0.05 eV/Å, so either may be a shelf and no true minimum.", "top_above_the_reactants_eV": {"rev-vdW-DF2": 0.75, "r²SCAN+rVV10": 0.8, "optB88-vdW": 0.82, "RPBE": 0.92, "range": "0.17 eV, 21% of their mean size (0.07 eV without RPBE)"}, "top_above_the_free_molecule_eV": {"rev-vdW-DF2": -0.51, "r²SCAN+rVV10": -0.58, "optB88-vdW": -0.46, "RPBE": 0.2, "range": "0.78 eV, 178% of their mean size (0.12 eV without RPBE)", "signs": "differ, but only by RPBE's"}, "reaction_energy_eV": {"rev-vdW-DF2": -0.29, "r²SCAN+rVV10": -0.43, "optB88-vdW": -0.24, "RPBE": 0.02, "range": "0.45 eV, 184% of their mean size (0.19 eV without RPBE)", "signs": "too near zero to tell"}, "rates": {"about": "By transition-state theory, at kT/h over the highest in free energy of the top and the two sides, with no tunnelling, diffusion or count of equivalent paths. Where two fragments meet, a constant is per site, and is to be multiplied by both coverages. The adsorbate's atoms vibrate harmonically on a rigid slab, with imaginary modes and those under 50 cm⁻¹ raised to that, which understates the entropy of what is loosely bound.", "°C": [200, 300, 400], "forward": {"rev-vdW-DF2_zero_point_change_to_the_top_eV": -0.18, "rev-vdW-DF2_prefactor_over_the_top_at_300_°C_per_s": "1.5e+12", "log10_rate_constant_per_s": {"rev-vdW-DF2": [6.1, 7.2, 8.0], "r²SCAN+rVV10": [5.5, 6.7, 7.6], "optB88-vdW": [5.3, 6.6, 7.4], "RPBE": [4.3, 5.7, 6.7], "range": [1.8, 1.5, 1.3], "range_without_RPBE": [0.8, 0.6, 0.6]}}, "backward": {"rev-vdW-DF2_zero_point_change_to_the_top_eV": 0.01, "rev-vdW-DF2_prefactor_over_the_top_at_300_°C_per_s": "3.5e+13", "log10_rate_constant_per_s": {"rev-vdW-DF2": [2.3, 4.3, 5.7], "r²SCAN+rVV10": [0.2, 2.6, 4.3], "optB88-vdW": [2.0, 4.1, 5.5], "RPBE": [3.7, 5.5, 6.7], "range": [3.5, 2.9, 2.4], "range_without_RPBE": [2.1, 1.7, 1.4]}}, "from_the_gas": {"about": "Of an ideal gas that is trapped at every collision, and then either leaves or takes this step, on 15 sites a nm².", "collisions_per_site_and_s_at_10_Pa": [14000.0, 13000.0, 12000.0], "log10_chance_per_collision": {"rev-vdW-DF2": [0.0, 0.0, 0.0], "r²SCAN+rVV10": [0.0, 0.0, 0.0], "optB88-vdW": [0.0, 0.0, -0.1], "RPBE": [-4.9, -4.6, -4.3], "range": [4.9, 4.6, 4.3], "range_without_RPBE": [0.0, 0.0, 0.1]}}}, "in_rev-vdW-DF2": {"apart": {"CH3NH2*": "N to 1 Mo", "CH2NH2*": "C to 2 Mo; N to 1 Mo", "H*": "H to 2 Mo"}, "along_the_path": {"before": {"eV_against_the_top_on_the_structures_mesh": -0.71, "parting_C1–H4_Å": 1.1, "bonded": "N to 1 Mo"}, "top": {"eV_against_the_top_on_the_structures_mesh": 0.0, "parting_C1–H4_Å": 1.5, "bonded": "C to 1 Mo; H to 1 Mo; N to 1 Mo"}, "after": {"eV_against_the_top_on_the_structures_mesh": -0.47, "parting_C1–H4_Å": 2.63, "bonded": "C to 1 Mo; H to 3 Mo; N to 1 Mo"}}, "at_the_top": {"bonds_to_the_slab_Å": {"C1–Mo(s)": [2.28], "H4–Mo(s)": [1.84], "N5–Mo(s)": [2.21]}, "own_bonds_Å": {"C1–H2": 1.09, "C1–H3": 1.09, "C1–N5": 1.44, "N5–H6": 1.02, "N5–H7": 1.02}, "bader_charge_e": -0.17, "bader_charges_e": {"C1": 0.16, "H2": 0.05, "H3": 0.05, "H4": -0.13, "N5": -1.09, "H6": 0.4, "H7": 0.4}, "work_function_eV": {"clean": 4.27, "with_it": 3.58}, "d_band_centre_of_the_bonded_atoms_when_clean_eV": -0.09, "largest_move_of_a_slab_atom_Å": 0.2, "wavenumbers_cm-1": "871i 58 76 132 337 346 485 507 702 816 991 1027 1105 1274 1400 1544 1578 3007 3088 3351 3463", "structure_Å": "C1 0.00 0.00 2.38; H2 0.33 -0.92 2.87; H3 -0.93 0.40 2.80; H4 -0.60 -0.68 1.18; N5 1.04 0.99 2.26; H6 1.99 0.72 2.54; H7 0.81 1.96 2.49; Mo(s) 0.49 0.42 0.19"}}, "notes": ["No barrier was sought between the gas and its adsorbed state."], "run_times": ["a search for a fragment's poses with the learned potential PET-MAD (91 atoms): 159 s on 16 vCPUs (AMD EPYC).", "a search for a step's saddles with the learned potential PET-MAD (91 atoms): 415 s on 16 vCPUs (AMD EPYC).", "rev-vdW-DF2 search for a saddle and its ends in our DFT code, with the learned potential PET-MAD choosing the steps (91 atoms): 2,839 s on 16 vCPUs (Intel Xeon).", "rev-vdW-DF2 relaxation of a slab in our DFT code (84 atoms): 71 s on 16 vCPUs (Intel Xeon).", "rev-vdW-DF2 single point on a slab in our DFT code, with a search for lower electronic states, 3 runs (84 to 91 atoms): 73 to 595 s each on 16 vCPUs (AMD EPYC, Intel Xeon).", "r²SCAN+rVV10 single point on a slab in our DFT code, with a search for lower electronic states, 2 runs (84 to 91 atoms): 205 to 220 s each on 16 vCPUs (AMD EPYC).", "optB88-vdW single point on a slab in our DFT code, with a search for lower electronic states, 2 runs (84 to 91 atoms): 70 to 86 s each on 16 vCPUs (AMD EPYC).", "RPBE single point on a slab in our DFT code, with a search for lower electronic states, 2 runs (84 to 91 atoms): 73 to 80 s each on 16 vCPUs (AMD EPYC).", "searches for saddles and their ends with a learned potential, and not DFT (91 atoms): 38 s on one shared H100.", "rev-vdW-DF2 force constants of an adsorbate by finite differences in our DFT code, 2 runs (91 atoms): 587 to 781 s each on 16 vCPUs (Intel Xeon)."]}